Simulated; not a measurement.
{"formula": "La2Mg4RhPt", "space_group": "Amm2", "property": "Bader charges", "method": {"name": "r²SCAN, with Bader's analysis of the density", "program": "our DFT code", "known_error": "In our tests on over 100 crystals, our DFT code's and VASP's mean charges of an element differed by 0.01 e in the median, and by about 0.3 e at most, in perchlorates, where our DFT code's match a calculation with all the electrons."}, "notes": ["Sites are numbered by element in the order of the structure's list, and are given only where an element's atoms differ by 0.05 e or more.", "A Bader charge is not an oxidation state: in a salt it's usually smaller, and in an alloy it also counts how the atoms share the space.", "Our own script averages the atoms' charges, and gives any maximum of the density on a bond between two like atoms of a non-metal or metalloid to those atoms.", "Electrons between the atoms, as in an electride, count as an atom's unless the density has a maximum there.", "The values leave out spin–orbit coupling."], "values": {"mean_charges_e": {"La": 1.19, "Mg": 1.02, "Rh": -3.28, "Pt": -3.21}, "charges_of_unlike_sites_e": {"La1": 1.14, "La2": 1.25, "Mg1": 1.1, "Mg2": 0.95}, "mean_basin_volumes_Å3": {"La": 26.2, "Mg": 12.1, "Rh": 42.5, "Pt": 42.6}}, "structure": {"cell": {"a": 8.298, "b": 4.321, "c": 10.366}, "sites": [["La", "2a", 0, 0, 0], ["La", "2b", 0.5, 0, 0.1158], ["Mg", "4c", 0.1934, 0, 0.7127], ["Mg", "4c", 0.3025, 0, 0.3971], ["Rh", "2a", 0, 0, 0.2658], ["Pt", "2b", 0.5, 0, 0.8305]], "relaxed_in": "r²SCAN", "starting_structure": "a calculated one from the Open Quantum Materials Database"}, "ground_state": {"method": "r²SCAN", "program": "our DFT code", "energy_above_hull_meV_per_atom": 0, "magnetic_order": "none"}, "run_times": {"this_property": ["Our DFT code, r²SCAN single point with Bader charges (8 atoms, 480 k-points): 43 s on 4 vCPUs (AMD EPYC)."]}}